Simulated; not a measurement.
{"formula": "BaAuScTe2Se", "space_group": "Cmcm", "property": "Bader charges", "method": {"name": "r²SCAN+rVV10, with Bader's analysis of the density", "program": "our DFT code", "known_error": "In our tests on over 100 crystals, our DFT code's and VASP's mean charges of an element differed by 0.01 e in the median, and by about 0.3 e at most, in perchlorates, where our DFT code's match a calculation with all the electrons."}, "notes": ["A Bader charge is not an oxidation state: in a salt it's usually smaller, and in an alloy it also counts how the atoms share the space.", "Our own script averages the atoms' charges, and gives any maximum of the density on a bond between two like atoms of a non-metal or metalloid to those atoms.", "The values leave out spin–orbit coupling.", "The remaining notes are on the crystal's structure and ground state.", "Without spin–orbit coupling, a narrow gap in r²SCAN+rVV10 of a compound of Sb, Te, Hg or Tl can be too wide as well as too narrow.", "With spin–orbit coupling a gap in r²SCAN+rVV10 is usually too narrow, so it needn't be nearer the real one than the gap without."], "values": {"mean_charges_e": {"Ba": 1.4, "Au": -0.29, "Sc": 1.74, "Te": -0.94, "Se": -0.97}, "mean_basin_volumes_Å3": {"Ba": 26.9, "Au": 24.2, "Sc": 12.0, "Te": 38.2, "Se": 29.1}}, "structure": {"cell": {"a": 4.304, "b": 14.514, "c": 10.797}, "sites": [["Ba", "4c", 0, 0.2558, 0.25], ["Au", "4c", 0, 0.5339, 0.25], ["Sc", "4a", 0, 0, 0], ["Te", "8f", 0, 0.3625, 0.5425], ["Se", "4c", 0, 0.9284, 0.25]], "relaxed_in": "r²SCAN+rVV10", "starting_structure": "a calculated one from the Open Quantum Materials Database"}, "ground_state": {"method": "r²SCAN+rVV10", "program": "our DFT code", "energy_above_hull_meV_per_atom": 84, "magnetic_order": "none"}, "run_times": {"this_property": ["Our DFT code, r²SCAN+rVV10 single point with Bader charges (12 atoms, 120 k-points): 34 s on 4 vCPUs (AMD EPYC)."]}}